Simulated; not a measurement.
{"formula": "TlYSi2O6", "space_group": "C2/c", "property": "Bader charges", "method": {"name": "r²SCAN, with Bader's analysis of the density", "program": "our DFT code", "known_error": "In our tests on over 100 crystals, our DFT code's and VASP's mean charges of an element differed by 0.01 e in the median, and by about 0.3 e at most, in perchlorates, where our DFT code's match a calculation with all the electrons."}, "notes": ["Sites are numbered by element in the order of the structure's list, and are given only where an element's atoms differ by 0.05 e or more.", "A Bader charge is not an oxidation state: in a salt it's usually smaller, and in an alloy it also counts how the atoms share the space.", "Our own script averages the atoms' charges, and gives any maximum of the density on a bond between two like atoms of a non-metal or metalloid to those atoms.", "The values leave out spin–orbit coupling.", "The remaining notes are on the crystal's structure and ground state.", "The gap in r²SCAN is typically 20 to 30% too narrow, by our tests.", "With spin–orbit coupling a gap in r²SCAN is usually too narrow, so it needn't be nearer the real one than the gap without."], "values": {"mean_charges_e": {"Tl": 0.78, "Y": 2.3, "Si": 3.32, "O": -1.62}, "charges_of_unlike_sites_e": {"O1": -1.59, "O2": -1.59, "O3": -1.68}, "mean_basin_volumes_Å3": {"Tl": 24.9, "Y": 12.4, "Si": 2.9, "O": 15.5}}, "structure": {"cell": {"a": 10.272, "b": 9.957, "c": 5.426, "beta": 101.57}, "sites": [["Tl", "4e", 0, 0.1829, 0.25], ["Y", "4e", 0, 0.618, 0.25], ["Si", "8f", 0.2187, 0.0803, 0.7977], ["O", "8f", 0.121, 0.4376, 0.1354], ["O", "8f", 0.154, 0.2263, 0.7495], ["O", "8f", 0.1637, 0.0081, 0.035]], "relaxed_in": "r²SCAN", "starting_structure": "a calculated one from the Alexandria database"}, "ground_state": {"method": "r²SCAN", "program": "our DFT code", "energy_above_hull_meV_per_atom": 48, "magnetic_order": "none"}, "run_times": {"this_property": ["Our DFT code, r²SCAN single point with Bader charges (20 atoms, 144 k-points): 7 s on 16 vCPUs (AMD EPYC)."]}}